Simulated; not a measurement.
{"formula": "Y5SiTe4", "space_group": "I4/m", "property": "relaxed structure and formation energy", "method": {"name": "r²SCAN+rVV10", "program": "dft"}, "notes": ["A learned potential took the relaxation's first steps, and DFT finished it. No distortion of lower symmetry was looked for, except any that an order of spins or orbitals brings, so the crystal may be unstable against one.", "The values with spin–orbit coupling rest on a further run, with no atom moved. All the others leave it out.", "The hull is built from a list of measured and predicted phases of these elements, in the same method. Most of those were relaxed by a learned potential and then loosely by DFT, which in a few left the potential's cell as it was.", "In our tests the cohesive energies of 22 transition metals missed by 0.4 eV per atom on average, and a compound carries its elements' errors in proportion.", "The states at the Fermi level are averaged over about 0.1 eV.", "A label such as Y1 counts that element's sites, in the structure's order.", "The formation energy is relative to hcp Y (ferromagnetic in r²SCAN+rVV10, unlike the real metal; the moments lower that metal by about 40 meV per Y atom), diamond Si and trigonal Te.", "Our list of phases has no other structure of this formula, so none was compared."], "values": {"formation_energy_eV_per_atom": -1.506, "energy_above_hull_meV_per_atom": 17, "cohesive_energy_eV_per_atom": 5.16, "band_gap_eV": 0.0, "states_at_fermi_level_per_eV_per_atom": 0.48, "unenhanced_sommerfeld_coefficient_mJ_per_K2_per_mol_of_atoms": 1.12, "density_g_per_cm3": 5.78, "volume_Å3_per_atom": 28.27, "magnetic_order": "none", "formation_energy_with_spin_orbit_eV_per_atom": -1.498, "band_gap_with_spin_orbit_eV": 0.0, "states_at_fermi_level_with_spin_orbit_per_eV_per_atom": 0.48, "dimensions_of_bonding": 3, "is_polar": false, "nearest_neighbours_Å": {"Y–Si": 2.79, "Y–Te": 3.05}, "neighbours": {"Y1": "2 Si at 3.04 Å and 4 Te at 3.08 Å", "Y2": "1 Si at 2.79 Å and 5 Te at 3.05 to 3.22 Å", "Si": "6 Y (4 at 2.79 and 2 at 3.04 Å) [octahedron]", "Te": "6 Y at 3.05 to 3.22 Å"}, "shortest_distances_of_other_pairs_Å": {"Y–Y": 3.95}, "lowest_mixture_of_other_formulas": [{"formula": "Y6SiTe5", "space_group": "C2/m", "share_of_atoms": 0.8, "formation_energy_eV_per_atom": -1.538, "structure_is_from": "Alexandria"}, {"formula": "Y3SiTe2", "space_group": "Fddd", "share_of_atoms": 0.2, "formation_energy_eV_per_atom": -1.46, "structure_is_by_analogy": true}], "energy_above_that_mixture_meV_per_atom": 17}, "structure": {"cell": {"a": 9.648, "c": 6.073}, "sites": [["Y", "2a", 0, 0, 0], ["Y", "8h", 0.2269, 0.4048, 0], ["Si", "2b", 0, 0, 0.5], ["Te", "8h", 0.0921, 0.6941, 0]], "relaxed_in": "r²SCAN+rVV10", "before_relaxation": {"source": "a calculated one from the Alexandria database", "space_group": "I4/m", "cell": {"a": 9.719, "c": 6.084}, "sites": [["Y", "2a", 0, 0, 0], ["Y", "8h", 0.2293, 0.4045, 0], ["Si", "2b", 0, 0, 0.5], ["Te", "8h", 0.0914, 0.6934, 0]]}}, "notes_on_the_results": {"notes": ["Through its 4 Te, Y1 shares edges with 4 Y, and corners with 12 Y (Y–Te–Y 84 to 172°). Through its 5 Te, Y2 shares edges with 8 Y, and corners with 9 Y (Y–Te–Y 79 to 177°). That count leaves out Si.", "The relaxed crystal is itself among the listed phases, one from Alexandria.", "No lower state came from starting with parallel or opposed spins."], "on_the_method": {"known_error": "On compounds with a large volume per atom in our tests, it missed measured formation enthalpies by 0.06 eV per atom and volumes by 1.7% on average. Its competing phases and elements may have used any of our builds. Put on one zero, their energies agreed within 0.13 meV per atom in nine of ten, but about one magnetic run in fifty ended in another state."}}, "run_times": {"relaxation_and_ground_state": ["The learned potential PET-MAD, first guess at the structure, which DFT may not use (10 atoms): 12 s on 4 vCPUs (Intel Xeon).", "r²SCAN+rVV10 single point, 5 runs (10 atoms): from 11 s (108 k-points, light settings) to 18 s (108 k-points, spin-polarised, light settings) on 4 vCPUs (AMD EPYC), summing to 82 s.", "r²SCAN+rVV10 single point, 6 runs: from 7 s (10 atoms, 320 k-points) to 66 s (20 atoms, 54 k-points, spin-polarised, light settings) on 16 vCPUs (AMD EPYC), summing to 2.6 min.", "r²SCAN+rVV10 relaxation (10 atoms, 160 k-points, 5 steps): 9 s on 16 vCPUs (AMD EPYC).", "r²SCAN+rVV10 single point with band energies (10 atoms, 160 k-points, bands at 112 k-points): 11 s on 16 vCPUs (AMD EPYC).", "r²SCAN+rVV10 single point with density of states (10 atoms, 81 k-points, 648-point k-mesh for the density of states): 9 s on 16 vCPUs (AMD EPYC).", "r²SCAN+rVV10+SOC single point with density of states (10 atoms, 81 k-points, 648-point k-mesh for the density of states): 31 s on 16 vCPUs (AMD EPYC).", "Together these used 64 vCPU-minutes."]}}